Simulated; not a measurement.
{"formula": "PbSn2Se2S", "space_group": "Fmm2", "property": "refractive index and optical absorption", "method": {"name": "r²SCAN+rVV10 by independent particles, moved to HSE06's gap, without excitons, local fields, phonons or spin–orbit coupling", "program": "dft", "known_error": "In our test on PbTe, whose gap spin–orbit coupling nearly closes, this method falsely made it a solar cell of 28% efficiency."}, "notes": ["Coordinates of k are in the reciprocal axes of the conventional cell.", "The remaining notes are on the crystal's structure and ground state.", "Without spin–orbit coupling, the gap in r²SCAN+rVV10 of a compound of Pb, Bi or Po can be far wider than the real one, as it is in PbTe and Bi₂Te₃.", "With spin–orbit coupling a gap in r²SCAN+rVV10 is usually too narrow, so it needn't be nearer the real one than the gap without."], "caution": "Some of these results are doubtful; see the notes after them.", "structure": {"cell": {"a": 5.97, "b": 17.906, "c": 5.991}, "sites": [["Pb", "4a", 0, 0, 0], ["Sn", "8c", 0, 0.1631, 0.495], ["Se", "8c", 0, 0.1694, 0.9715], ["S", "4a", 0, 0, 0.4864]], "relaxed_in": "r²SCAN+rVV10", "starting_structure": "a calculated one from the Alexandria database"}, "values": {"refractive_index_at_long_wavelengths": 6.14, "electronic_permittivity": 37.7, "refractive_index_at_589_nm": 5.02, "refractive_index_at_589_nm_by_polarisation": {"along a": 4.71, "along b": 5.34, "along c": 5.04}, "birefringence_at_long_wavelengths": 0.331, "birefringence_at_589_nm": 0.633, "abbe_number": null, "onset_of_direct_absorption_at_1_per_μm_eV": 0.29, "onset_above_band_gap_eV": 0.01, "onset_of_direct_absorption_at_10_per_μm_eV": 0.89, "direct_absorption_at_589_nm_per_μm": 58, "efficiency_of_an_ideal_solar_cell_0.5_μm_thick_by_direct_absorption_percent": 4.0}, "ground_state": {"method": "r²SCAN+rVV10", "program": "dft", "energy_above_hull_meV_per_atom": 47, "magnetic_order": "none"}, "notes_on_the_results": {"notes": ["Spin–orbit coupling takes much of HSE06's gap, so this spectrum, which lacks it, may be far from the real one.", "Every transition is moved up by 0.04 eV, which makes the least direct gap 0.29 eV, as in HSE06. That is also its band gap, to within 0.02 eV.", "The transition across r²SCAN+rVV10's least direct gap, at a point near k = (0.46, 0.5, 0.54), is allowed: its Kane energy 2|p|²/m is 1.98 eV, as a mean over polarisations (2.4 along a, 1.4 along b and 2.1 along c).", "Up to 7 eV, the mean ε₂, smoothed by 0.1 eV, has peaks of 21 at 0.4 eV and 29 at 2.6 eV.", "Light of 589 nm lies above the direct gap, so the index there is the real part of a complex one, which we haven't tested and which can change fast with the wavelength. The mean index doesn't rise from 656 nm to 486, where it is 5.08 and 4.32, so it has no Abbe number.", "Sunlight (AM1.5G) offers 69.0 mA/cm² above the band gap of 0.27 eV, of which a film 500 nm thick on a mirror, with no reflection at its front, absorbs 69.0. With only the radiative loss of a perfect absorber with that gap, a film's efficiency would be 4.0%.", "Spin–orbit coupling, which is left out, leaves little or no band gap, and may move the onsets too. A solar cell's efficiency could be far from this one.", "The onsets share the error of HSE06's gap. In our tests on 27 semiconductors to which it gave under 1 eV, HSE06 missed the measured gap by 0.2 eV on average."]}, "run_times": {"this_property": ["HSE06 single point with band energies, 5 runs (6 atoms, 135 k-points): from 32 s (bands at 4 k-points) to 48 s (bands at 17 k-points) on 16 vCPUs (Intel Xeon), summing to 3.4 min.", "r²SCAN+rVV10 single point with independent-particle optics (6 atoms, 189 k-points, 70 bands, k·p interpolation between the k-points): 82 s on 4 vCPUs (Intel Xeon).", "r²SCAN+rVV10 single point with independent-particle optics (6 atoms, 189 k-points, 1 k-point for the optics, 9 empty bands): 45 s on 4 vCPUs (Intel Xeon).", "Together these used 62 vCPU-minutes."]}}